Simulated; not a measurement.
{"fragment": "ScI2", "formula": "ScI2", "face": "Al₃Sc(111)", "about": "Part of a network of reactions for the thermal atomic layer deposition of Al3Sc on itself. The slab was cut from the crystal at rev-vdW-DF2's lattice (a = 4.094 Å), and is 7.3 Å thick, with its lowest 50% of atoms held and Al and Sc outermost. In rev-vdW-DF2 it had the lowest surface energy of 9 endings of 5 low-index faces that aren't polar, each in its smallest cell, at chemical potentials midway between those of the film's equilibria with its two neighbouring solids. In rev-vdW-DF2's tests of this slab with Cl, CO and an adatom, a finer k-mesh than the energies' moved an energy of adsorption by up to 0.03 eV (2.3%), a wider cell (where the site was the same) by 0.04 eV (2.8%), and more held layers by 0.11 eV (7.6%), where the percentages are of those energies' mean size.", "method": "Plane-wave PAW DFT. rev-vdW-DF2 made the structures and vibrations, from starts that learned potentials proposed, and r²SCAN+rVV10, optB88-vdW and RPBE are single points on those structures. optB88-vdW is close kin to rev-vdW-DF2, so their agreement shows little, and RPBE has no dispersion, so it binds large fragments too weakly. A star marks what is adsorbed. Each fragment is alone in its cell on a clean face, where a film that grows is crowded and rough. Energies are electronic, with no zero-point energy unless they say so. The slab is Al48Sc16, with its lowest 32 atoms held, in a cell of 1.16 nm² by 25 Å, with a dipole correction. Its k-mesh is 2×2 shifted for structures and 3×3 shifted for energies, which are extrapolated from a Gaussian smearing of 0.2 eV. Each energy had a search for lower electronic states. rev-vdW-DF2's also tested for a magnet, and the other methods have spin only where it found one. Free molecules and solids were relaxed in rev-vdW-DF2 too, in cells and meshes of their own, and each method has one cutoff for them and the slab. Atoms count as bonded within 1.22 times the sum of their covalent radii plus 0.1 Å, and hollows of different stacking aren't told apart. Wavenumbers are with the slab held still, so by the reduced mass the stretch of a bond to one of its atoms is too low, by up to about half where that atom is much the lighter.", "search": "The learned potential PET-MAD relaxed 112 starts, which were made by docking it at random sites. It then tried 64 changes to the lowest. Another learned potential relaxed 144 more starts. DFT relaxed 4 of the proposed structures. Its state came from none of those searches' starts, but from a second search or a saddle's descent.", "known_errors": ["Against 9 binding energies of H, O and small molecules on Ru, Rh and Ir, derived from measurements, the mean absolute error was 0.33 eV (29% of the mean size) in rev-vdW-DF2, 0.49 (43%) in r²SCAN+rVV10, 0.33 (29%) in optB88-vdW and 0.29 (25%) in RPBE. In rev-vdW-DF2, all of them were too strong. RPBE's error is mostly that of NH₃ and two alkanes, which it binds too weakly or not at all. In rev-vdW-DF2, 7 differences between them of over 0.2 eV (0.61 on average) were 25% off, and 100% had the right sign. So rev-vdW-DF2 missed our pass mark (0.2 eV and 25%, with differences under 50% off and 85% right in sign). Trends between faces are barely tested. No measured case had a halogen, a precursor or a large ligand, or was on Mo or a compound.", "In all 26 whole reactions that were checked against tabulated enthalpies (of metal halides, carbonyls and RuO₄), all four methods put the way from the gaseous precursor to the film too far uphill, by a mean 1.6 to 1.9 eV a molecule (47% to 57% of the mean size). Their spread doesn't show this error, and how it's shared among the steps is unknown.", "A random 75 early fragments were searched again, about three times as hard and from another seed. In rev-vdW-DF2 that found a state over 0.1 eV lower (3% of a mean formation energy) in 6 of them, by at most 0.8 eV. The larger ones among them had had about 50 to 65 starts on PET-MAD, where later ones have 112."], "formation_energy_eV": {"reaction": "Sc(solid) + 2 HI(g) → ScI2* + H2(g)", "rev-vdW-DF2": -5.05, "r²SCAN+rVV10": -5.38, "optB88-vdW": -5.2, "RPBE": -4.27, "range": "1.11 eV, 22% of their mean size (0.33 eV without RPBE)", "signs": "agree"}, "in_rev-vdW-DF2": {"bonded": "Sc to 3 Al; I to 1 Sc (×2)", "bonds_to_the_slab_Å": {"Sc1–Al(s)": [2.74, 2.88, 2.88], "I2–Sc(s)": [3.01], "I3–Sc(s)": [3.01]}, "own_bonds_Å": {"Sc1–I2": 2.81, "Sc1–I3": 2.81}, "bader_charge_e": 0.05, "bader_charges_e": {"Sc1": 1.33, "I2": -0.64, "I3": -0.64}, "work_function_eV": {"clean": 4.43, "with_it": 4.41}, "d_band_centre_of_the_bonded_atoms_when_clean_eV": 1.95, "largest_move_of_a_slab_atom_Å": 0.28, "wavenumbers_cm-1": "24 26 44 65 71 80 159 223 229", "structure_Å": "Sc1 0.00 0.00 1.99; I2 2.11 -1.56 2.98; I3 -0.27 2.61 2.97; Al(s) -0.29 -1.92 -0.14; Al(s) -1.81 0.71 -0.14; Al(s) 1.35 0.78 -0.26; Sc(s) 2.60 -1.78 0.02; Sc(s) -0.24 3.15 0.01"}, "run_times": ["a search for a fragment's poses with the learned potential PET-MAD (67 atoms): 329 s on 16 vCPUs (AMD EPYC).", "relaxations with a learned potential, and not DFT (67 atoms): 11 s on one shared H100.", "rev-vdW-DF2 relaxation of a slab, 5 runs (64 to 67 atoms): 17 to 84 s each on 16 vCPUs (AMD EPYC).", "rev-vdW-DF2 single point on a slab, with a search for lower electronic states, 3 runs (64 to 67 atoms): 14 to 141 s each on 16 vCPUs (AMD EPYC).", "r²SCAN+rVV10 single point on a slab, with a search for lower electronic states, 2 runs (64 to 67 atoms): 59 to 61 s each on 16 vCPUs (AMD EPYC).", "optB88-vdW single point on a slab, with a search for lower electronic states, 2 runs (64 to 67 atoms): 23 to 27 s each on 16 vCPUs (AMD EPYC).", "RPBE single point on a slab, with a search for lower electronic states, 2 runs (64 to 67 atoms): 12 to 21 s each on 16 vCPUs (AMD EPYC).", "rev-vdW-DF2 force constants of an adsorbate by finite differences in the DFT code (67 atoms): 161 s on 16 vCPUs (AMD EPYC)."]}